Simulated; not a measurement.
{"formula": "Rb3Re2OBr10", "space_group": "I4/mmm", "property": "a calculation that gave no result", "of": {"calculation": "a fit to the energies of spin orders", "settings": {"transition": "Néel"}}, "method": {"name": "a fit to the energies of spin orders, for the crystal as relaxed in r²SCAN+rVV10", "program": "The DFT code for the ground state"}, "notes": ["The remaining notes are on the crystal's structure and ground state.", "Without a U, the gap in r²SCAN+rVV10 of a compound with moments on an open d shell can be several times too narrow.", "The magnetic orders were compared without spin–orbit coupling, which is strong on Re, and can change which is lowest.", "r²SCAN+rVV10 can choose the wrong magnetic order, or give one to a crystal that really has none."], "caution": "The crystal's structure or ground state is in some doubt; see the notes after the results.", "structure": {"cell": {"a": 7.527, "c": 17.699}, "sites": [["Rb", "2a", 0, 0, 0], ["Rb", "4d", 0, 0.5, 0.25], ["Re", "4e", 0, 0, 0.3959], ["O", "2b", 0, 0, 0.5], ["Br", "4e", 0, 0, 0.2519], ["Br", "16m", 0.2355, 0.2355, 0.3893]], "relaxed_in": "r²SCAN+rVV10", "starting_structure": "a calculated one, made by putting other elements into a structure from the Materials Project or the Crystallography Open Database and relaxing it with the learned potential PET-OMat"}, "ground_state": {"method": "r²SCAN+rVV10", "program": "dft", "energy_above_hull_meV_per_atom": 58, "magnetic_order": "antiferromagnetic", "kind_of_order_is_decided_in_this_method": false}, "notes_on_the_results": {"notes": ["Like atoms have unlike moments in this crystal, so its orders don't differ by their spins' directions alone.", "The remaining notes are on the crystal's structure and ground state.", "The magnetic order is undecided, since the lowest states are too close to rank with confidence.", "A distortion to a lower symmetry shifts atoms by up to 0.03 Å, which is averaged out in the structure that is given.", "The ground state's band edges weren't searched for again with spin–orbit coupling, so its gap with that may be too wide."]}}